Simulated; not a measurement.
{"formula": "TlPm(SeO3)2", "space_group": "C2/c", "property": "band gap", "method": {"name": "HSE06, without phonons or spin–orbit coupling, but for the values that name the coupling", "program": "our DFT code", "known_error": "In our tests on crystals other than halides to which it gave 4 to 6 eV, HSE06 missed 14 measured band gaps by 0.4 eV on average, nearly always too narrow, and 28 edges of absorption by as much, either way."}, "notes": ["HSE06's band edges were sought on its k-mesh, at points where the ground state's bands lie at or near their edges, and where its own levels pointed to a narrower gap. So a place that symmetry doesn't fix is usually taken from those bands, and is only rough.", "Real 4f levels can lie within the gap, and absorb light below it.", "Coordinates of k are in the reciprocal axes of the conventional cell.", "The remaining notes are on the crystal's structure and ground state.", "Pm is calculated as trivalent, with its 4f electrons held in the core, so their moment and levels are left out. Its PAW file is pslibrary's, regenerated with an added f projector that was set by agreement with VASP.", "The ground state's values with spin–orbit coupling are our DFT code's without it, plus the changes that VASP finds in r²SCAN, since our DFT code can't add it with our PAW files that hold 4f electrons in the core."], "values": {"band_gap_eV": 4.81, "gap_type": "indirect, but nearly direct", "valence_top_at": "near k = (0.25, 0, 0.07)", "conduction_bottom_at": "near k = (0.32, 0, −0.33)", "least_direct_gap_eV": 4.83, "least_direct_gap_at": "near k = (0.32, 0, −0.33)", "band_gap_with_spin_orbit_eV": 4.73, "least_direct_gap_with_spin_orbit_eV": 4.75}, "structure": {"cell": {"a": 8.67, "b": 10.62, "c": 7.747, "beta": 108.55}, "sites": [["Tl", "4e", 0, 0.1593, 0.25], ["Pm", "4e", 0, 0.5532, 0.25], ["Se", "8f", 0.2062, 0.1253, 0.801], ["O", "8f", 0.09, 0.3882, 0.0693], ["O", "8f", 0.1873, 0.2795, 0.746], ["O", "8f", 0.2289, 0.0523, 0.6165]], "relaxed_in": "r²SCAN", "starting_structure": "a calculated one from the Alexandria database"}, "ground_state": {"method": "r²SCAN", "program": "our DFT code", "energy_above_hull_meV_per_atom": 7, "band_gap_eV": 4.03, "band_gap_with_spin_orbit_eV": 3.95, "magnetic_order_without_4f_moments": "none"}, "notes_on_the_results": {"notes": ["The gap with spin–orbit coupling is HSE06's, less the 0.08 eV that the coupling takes from the gap in VASP's r²SCAN on this structure. That is only an estimate. The least direct gap with it is estimated in the same way. The coupling can't be added in our DFT code, since our PAW files with 4f electrons in the core are only scalar-relativistic."]}, "run_times": {"this_property": ["Our DFT code, HSE06 single point with band energies (20 atoms, 18 k-points, bands at 7 k-points): 77 s on 16 vCPUs (AMD EPYC)."]}}